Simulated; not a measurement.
{"formula": "RhPtAuIn", "space_group": "F-43m", "property": "Mössbauer parameters", "of": {"nucleus": "197Au"}, "method": {"name": "r²SCAN", "program": "dft", "known_error": "In our tests on ten salts, and no alloy, its splittings missed the measured ones by 0.4 mm/s on average, and by as much where they were small."}, "notes": ["The parameters are for atoms at rest. They are calculated with harder PAW data than usual. Velocities are for the γ ray of 77.3 keV.", "The values leave out spin–orbit coupling."], "structure": {"cell": {"a": 6.413}, "sites": [["Rh", "4a", 0, 0, 0], ["Pt", "4b", 0.5, 0.5, 0.5], ["Au", "4c", 0.25, 0.25, 0.25], ["In", "4d", 0.75, 0.75, 0.75]], "relaxed_in": "r²SCAN", "starting_structure": "a calculated one from the Alexandria database"}, "values": {"sites": {"Au": {"isomer_shift_mm_per_s": null, "quadrupole_splitting_mm_per_s": 0}}}, "ground_state": {"method": "r²SCAN", "program": "dft", "energy_above_hull_meV_per_atom": 74, "magnetic_order": "none"}, "notes_on_the_results": {"notes": ["At Au the isomer shift comes out as +0.47 mm/s.", "By Löwdin's projections, Au's d orbitals hold 9.67 electrons. These counts move charge from anions to cations, so they compare only between sites with like neighbours, and to about 0.03 electron.", "The isomer shift is against a source in Pt, from the density at the nucleus by a straight line that is fitted to the measured shifts of 12 sites. It misses those by nearly a fifth of their range, so the shift isn't given as a value."]}, "run_times": {"this_property": ["r²SCAN single point with electric field gradients, 2 runs (4 atoms, 800 eV cutoff): 41 s (18×18×18 k-mesh) and 93 s (25×25×25 k-mesh) on 4 vCPUs (Intel Xeon).", "r²SCAN single point (4 atoms, 15×15×15 k-mesh): 30 s on 4 vCPUs (Intel Xeon).", "Together these used 11 vCPU-minutes."]}}